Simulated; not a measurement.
{"formula": "NpOS", "space_group": "P4/nmm", "property": "plasma frequency and Fermi velocity", "method": {"name": "r²SCAN", "program": "The DFT code and BoltzTraP2 26.3.1", "known_error": "In our tests on 28 metals, its plasma frequencies missed the measured ones by 13% in the median and were mostly too high, most of all in the magnets Fe and FeSn, at 1.7 and 2.6 times the measured."}, "notes": ["In reality an actinide's 5f bands are much changed by spin–orbit coupling and by correlation, which are left out, so these figures are only a rough guide wherever those bands reach the Fermi level.", "These are the figures of the magnetic order that is given, and can change much with that order.", "The remaining notes are on the crystal's structure and ground state.", "A partly filled 5f shell has several states in r²SCAN, and a calculation can end in one that is up to 0.1 eV per atom above the lowest, with another gap and another ranking of the magnetic orders.", "The ground state's moments on neptunium are the spins alone, without the orbital moments that spin–orbit coupling brings. The real moments on neptunium, and their order, may be quite different, or they may vanish.", "r²SCAN puts the filled 5f levels of neptunium too high and the empty ones too low, which can close a gap, and then makes its magnetic order unreliable.", "Without a U, r²SCAN can turn an insulating oxide or halide with moments into a metal.", "r²SCAN can give a metal moments that are too large, or that the real one lacks, and can choose the wrong order."], "caution": "Some of these results are doubtful; see the notes after them.", "values": {"plasma_frequency_eV": null, "rms_fermi_velocity_1e5_m_per_s": null, "resistivity_times_mean_free_path_1e-16_ohm_m2": null, "spin_polarisation_of_current_percent": null}, "structure": {"origin_choice": 2, "cell": {"a": 3.821, "c": 6.723}, "sites": [["Np", "2c", 0.25, 0.25, 0.1966], ["O", "2a", 0.75, 0.25, 0], ["S", "2c", 0.25, 0.25, 0.6347]], "relaxed_in": "r²SCAN", "starting_structure": "a measured one from the Crystallography Open Database"}, "ground_state": {"method": "r²SCAN", "program": "dft", "energy_above_hull_meV_per_atom": 0, "magnetic_order": "ferromagnetic"}, "notes_on_the_results": {"notes": ["The sums over the Fermi surface are at 300 K, without spin–orbit coupling, averaged over magnetic domains. The plasma frequency is Drude's, unscreened. All electrons are taken to have one mean free path λ, which isn't calculated. Correlations that make electrons heavier are left out. The figures below failed a check, so they are only a guide, and aren't given as values.", "The plasma frequency is 0.82 eV in the ab plane and 0.12 along c, with a root mean square of 0.67. The root-mean-square velocity is 2.55 × 10⁵ m/s.", "The resistivity times λ is 204 × 10⁻¹⁶ Ω m² in the ab plane and 5800 along c, with a harmonic mean of 300. A product of over 999 isn't given as a value, since it is only rough, and the k-mesh's noise can make it far too low.", "The mean plasma frequency is 0.67 eV for the majority spin and 0.00 eV for the minority spin, which add in squares. In these sums the two spins have 0.04 and 0.00 states per eV and atom. With one relaxation time, the current's spin polarisation is 100%, in favour of the majority spin.", "These figures aren't settled: between the two densest k-meshes that were used, the lowest, the middle and the highest plasma frequency differ by 0.00, 0.03 and 0.09 eV, and their root mean square by 8%.", "A plasma frequency under 0.2 eV may be mostly the k-mesh's noise.", "A check of the slopes at some points suggests that the interpolation makes the plasma frequency about 6% too low.", "The remaining notes are on the crystal's structure and ground state.", "A distortion to a lower symmetry strains the crystal by up to 0.2% and shifts atoms by up to 0.02 Å, which is averaged out in the structure that is given."]}, "run_times": {"this_property": ["r²SCAN single point with band energies, 40 runs (6 atoms, 392 k-points, spin-polarised): from 17 s (bands at 320 k-points) to 38 s (bands at 841 k-points) on 16 vCPUs (AMD EPYC), summing to 19 min.", "BoltzTraP2, band interpolation and Boltzmann transport, 4 runs (6 atoms, 11 bands): from 5 s (135 irreducible k-points) to 57 s (2,340 irreducible k-points) on 4 vCPUs (AMD EPYC), summing to 78 s.", "BoltzTraP2, band interpolation and Boltzmann transport, 2 runs (6 atoms, 11 bands): 1.9 min (6,250 irreducible k-points) and 16 min (16,814 irreducible k-points) on 32 vCPUs.", "Together these used 15 vCPU-hours."]}}